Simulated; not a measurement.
{"formula": "Cu2ZrAl", "space_group": "Fm-3m", "property": "pair of antisites", "of": {"defect": "Al and Cu on each other's sites", "charge": 0}, "method": {"name": "r²SCAN supercell, relaxed in a fixed cell", "program": "dft", "known_error": "It wasn't checked against measurement; in our tests larger cells changed it by up to 0.52 eV, and may change it by more where the two atoms aren't neighbours or leave their sites."}, "notes": ["Two nearby atoms of unlike elements, from among Al, Cu and Zr, were exchanged in a supercell of 64 atoms that repeats every 10.7 Å, and all atoms were relaxed in the fixed cell."], "structure": {"cell": {"a": 6.203}, "sites": [["Cu", "8c", 0.25, 0.25, 0.25], ["Zr", "4a", 0, 0, 0], ["Al", "4b", 0.5, 0.5, 0.5]], "relaxed_in": "r²SCAN", "starting_structure": "a calculated one from the Materials Project"}, "values": {"energy_to_exchange_two_nearby_atoms_eV": 1.31}, "ground_state": {"method": "r²SCAN", "program": "dft", "energy_above_hull_meV_per_atom": 8, "magnetic_order": "none"}, "notes_on_the_results": {"notes": ["The cheapest pair is Al–Cu (2.69 Å), whose exchange takes 1.31 eV.", "The mean distance to the atoms that were nearest to each site goes from 2.69 to 2.65 Å with Cu on Al's site (7 Cu and 1 Al) and from 2.69 to 2.75 Å with Al on Cu's site (4 Zr, 1 Cu and 3 Al, which end at 2.54 to 2.89 Å).", "A learned potential (PET-OMat) gave DFT its first guess, and found no other low minimum by pushing the atoms around this pair, leaving aside any in which it goes back. Further pairs were relaxed only with that potential, which puts Al–Zr (3.10 Å) and Cu–Zr (2.69 Å) higher, though it can misrank them."]}, "run_times": {"this_property": ["The learned potential PET-OMat, relaxations of a supercell with an antisite pair (64 atoms, 3 defect positions): 20 s on 16 vCPUs (Intel Xeon).", "r²SCAN relaxation in a fixed cell, 2 runs (64 atoms, 3×3×3 k-mesh, 4 steps): 33 to 36 s each on 16 vCPUs (AMD EPYC).", "r²SCAN single point, 3 runs (64 atoms): from 70 s (3×3×3 k-mesh, spin-polarised) to 1.9 min (6×6×6 k-mesh) on 16 vCPUs (AMD EPYC), summing to 4.2 min.", "r²SCAN single point, 2 runs (4 atoms): 9 s (432 k-points) and 12 s (3,456 k-points) on 4 vCPUs (Intel Xeon).", "Together these used 93 vCPU-minutes.", "Its runs, timed or not, include those on the perfect crystal."]}}